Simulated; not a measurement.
{"formula": "BaGa2Si2", "space_group": "Cmcm", "property": "orbital make-up of the electronic states", "method": {"name": "r²SCAN, with Löwdin's projections of the states", "program": "our DFT code", "known_error": "In our tests on 61 crystals, our DFT code and VASP agreed within 0.05 eV on a centre and 1 point on a share nine times in ten, but another choice of orbitals often changes a share by 10 to 60% of itself, and typically moves a centre by 0.1 eV, or by 0.3 for an early metal's d and 0.7 for a metal's p."}, "notes": ["Our DFT code projects the states on free atoms' orbitals, made orthogonal by Löwdin's method, and our own script averages over energy, so counts and shares are approximate.", "A shell's centre is the mean energy of the middle 80% of its filled states, over all its element's atoms, and its marks are the means around their 10% and 90% points. Its count includes its share of the bonds, so a formally empty shell has one too.", "Energies are from the Fermi level, and states are counted down to −17 eV. A shell may have gaps between its marks, so its centre is a mean and needn't be a level. Weight in a distant band can pull a mark far out, and the centre too.", "Densities of states are of both spins, and are converged to about 5%, except beside narrow peaks and in dips. Those at the Fermi level are averaged over about 0.1 eV, so beside a steep edge they take in its tail.", "The rest of the states lies in shells that aren't named, such as most elements' outer s, or in no orbital, as between the atoms. Most metals' empty p shells aren't projected on, so their neighbours' counts and shares take in part of that weight.", "The empty d shell of Ba is projected on for the shares, and not for the counts.", "The d shell of Ba is wide enough to take in part of the neighbours' states, so its weight at the Fermi level can be too high.", "These states are calculated without spin–orbit coupling, which would split Ba 5p."], "structure": {"cell": {"a": 4.286, "b": 10.74, "c": 9.963}, "sites": [["Ba", "4c", 0, 0.0855, 0.25], ["Ga", "8f", 0, 0.384, 0.0337], ["Si", "8f", 0, 0.2003, 0.629]], "relaxed_in": "r²SCAN", "starting_structure": "a calculated one from the Alexandria database"}, "values": {"filled_shells": {"Ba 5p": {"electrons_per_atom": 5.9, "centre_eV": -14.24, "lower_mark_eV": -14.4, "upper_mark_eV": -13.0}, "Ga 4s": {"electrons_per_atom": 1.1, "centre_eV": -7.04, "lower_mark_eV": -10.3, "upper_mark_eV": -3.1}, "Ga 4p": {"electrons_per_atom": 2.3, "centre_eV": -3.66, "lower_mark_eV": -9.5, "upper_mark_eV": -1.1}, "Si 3p": {"electrons_per_atom": 3.0, "centre_eV": -3.5, "lower_mark_eV": -8.3, "upper_mark_eV": -1.2}}, "states_at_the_fermi_level_per_eV_per_atom": 0.14, "mean_states_per_eV_per_atom_in_ranges_from_the_fermi_level": {"−1.5 to 0 eV": 0.27, "−0.3 to 0 eV": 0.12, "0 to 0.3 eV": 0.16, "0 to 1.5 eV": 0.41}, "shares_at_the_fermi_level_percent": {"Ga 4p": 38, "Si 3p": 29, "Ba 5d": 13, "Ga 4s": 7, "the rest": 13}, "states_at_the_fermi_level_per_eV_per_atom_of_its_element": {"Ba 5d": 0.093, "Ga 4s": 0.026, "Ga 4p": 0.14, "Si 3p": 0.1}}, "ground_state": {"method": "r²SCAN", "program": "our DFT code", "energy_above_hull_meV_per_atom": 10, "magnetic_order": "none"}, "notes_on_the_results": {"notes": ["Within 1.5 eV of the Fermi level the density of states, per eV and atom and averaged over about 0.1 eV, is highest (0.73) at +0.95 eV. Within 1.5 eV of the Fermi level it is lowest (0.11) at −0.15 eV."]}, "run_times": {"this_property": ["Our DFT code, r²SCAN single point with density of states, 2 runs (10 atoms, 324 k-points, 2,023-point k-mesh for the density of states): 30 to 36 s each on 16 vCPUs (AMD EPYC).", "Of these, the runs added for the analysis of the shells (methods run: r²SCAN) used 9.6 vCPU-minutes.", "Of these, the runs added for the analysis of the Fermi level (methods run: r²SCAN) used 8.0 vCPU-minutes.", "A calculation may also rest on runs that weren't added for it."]}}